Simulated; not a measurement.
{"formula": "Bi12SiO20", "space_group": "I23", "property": "the elastic constants, and the bulk, shear and Young's moduli", "method": {"name": "small strains, starting from the crystal as relaxed in optB88-vdW", "program": "VASP 6.6.1", "run_in": "optB88-vdW", "as_run": ["VASP strained the relaxed crystal, in optB88-vdW."], "in_general": "The cell is strained slightly along each independent direction, its atoms are relaxed, and the elastic constants are read from the stresses, in the ground state's own method and magnetic order. The moduli are Hill's means for a dense polycrystal at 0 K. They say how a perfect crystal gives at first, and nothing of when it yields or breaks. Our DFT code, VASP or ABINIT gives the forces and stresses, and our own scripts fit the constants to them. Outside our DFT code they also relax the atoms, and they correct VASP's stress for its cutoff."}, "notes": ["VASP strained the relaxed crystal, in optB88-vdW."], "values": {"bulk_modulus_in_GPa": 62, "shear_modulus_in_GPa": 33, "Young's_modulus_in_GPa": 84}, "structure": {"cell": {"a": 10.179}, "sites": [["Bi", "24f", 0.0142, 0.176, 0.3178], ["Si", "2a", 0, 0, 0], ["O", "8c", 0.1975, 0.1975, 0.1975], ["O", "8c", 0.4056, 0.4056, 0.4056], ["O", "24f", 0.0134, 0.3677, 0.7559]], "relaxed_in": "optB88-vdW", "starting_structure": "a measured one from the Crystallography Open Database"}, "notes_on_the_results": {"notes": ["Elastic constants in GPa (atoms relaxed under strains of about 1%): C₁₁ = 125, C₁₂ = 30.1, C₄₄ = 25.5.", "A polycrystal, by Hill's mean: bulk modulus 61.8 GPa, shear modulus 32.8 GPa, Young's modulus 83.5 GPa, Poisson's ratio 0.27."]}, "run_times": {"this_calculation": ["The learned potential PET-OMat, finite-difference Hessian to precondition DFT's relaxation, 3 runs (33 atoms): 9 to 17 s each on 4 vCPUs (AMD EPYC), summing to 42 s.", "VASP, optB88-vdW relaxation in a fixed cell for the elastic constants, 3 runs (33 atoms, 32 k-points): from 5.3 min (2 steps) to 19 min (4 steps) on 32 vCPUs (AMD EPYC), summing to 42 min.", "Together these used 23 vCPU-hours."]}}